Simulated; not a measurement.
{"formula": "Ag2AuAsSe4", "space_group": "I-4", "property": "Bader charges", "method": {"name": "r²SCAN+rVV10, with Bader's analysis of the density", "program": "our DFT code", "known_error": "In our tests on over 100 crystals, our DFT code's and VASP's mean charges of an element differed by 0.01 e in the median, and by about 0.3 e at most, in perchlorates, where our DFT code's match a calculation with all the electrons."}, "notes": ["A Bader charge is not an oxidation state: in a salt it's usually smaller, and in an alloy it also counts how the atoms share the space.", "Our own script averages the atoms' charges, and gives any maximum of the density on a bond between two like atoms of a non-metal or metalloid to those atoms.", "Electrons between the atoms, as in an electride, count as an atom's unless the density has a maximum there.", "The values leave out spin–orbit coupling.", "The remaining notes are on the crystal's structure and ground state.", "r²SCAN+rVV10 puts Cu's and Ag's filled d levels too high, so such a compound's gap is typically 0.6 to 1.1 eV too narrow, and can close."], "values": {"mean_charges_e": {"Ag": 0.34, "Au": 0.05, "As": 0.62, "Se": -0.34}, "mean_basin_volumes_Å3": {"Ag": 23.4, "Au": 26.6, "As": 19.1, "Se": 27.9}}, "structure": {"cell": {"a": 5.964, "c": 11.465}, "sites": [["Ag", "2a", 0, 0, 0], ["Ag", "2c", 0, 0.5, 0.25], ["Au", "2b", 0, 0, 0.5], ["As", "2d", 0, 0.5, 0.75], ["Se", "8g", 0.2276, 0.2656, 0.6298]], "relaxed_in": "r²SCAN+rVV10", "starting_structure": "a calculated one from the Alexandria database"}, "ground_state": {"method": "r²SCAN+rVV10", "program": "our DFT code", "energy_above_hull_meV_per_atom": 124, "magnetic_order": "none"}, "run_times": {"this_property": ["Our DFT code, r²SCAN+rVV10 single point with Bader charges (8 atoms, 432 k-points): 50 s on 4 vCPUs (AMD EPYC)."]}}